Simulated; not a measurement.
{"formula": "V3Al", "space_group": "Fm-3m", "property": "refractive index and optical absorption", "method": {"name": "r²SCAN by independent particles, moved to HSE06's gap, without excitons, local fields, phonons or spin–orbit coupling", "program": "dft", "known_error": "We have no test on magnets, and in our tests on 54 other crystals with direct gaps over 1.2 eV, it missed the refractive index measured below the gap by 3% on average."}, "notes": ["HSE06 can open a false gap in a magnetic chalcogenide, pnictide or intermetallic compound of V, Cr, Fe, Co or Ni that is really a metal, or make a real gap far too wide: in one of our tests three times the measured one.", "The onsets share the error of HSE06's gap. In our tests on 44 magnetic insulators of 3d metals, HSE06 missed the measured gap, mostly an edge of absorption, by 0.7 eV on average, and was usually too wide.", "Coordinates of k are in the reciprocal axes of the conventional cell.", "The remaining notes are on the crystal's structure and ground state.", "In an intermetallic compound, boride, carbide or silicide of a transition metal, the gap in r²SCAN can be too wide as well as too narrow.", "r²SCAN can choose the wrong magnetic order, or give one to a crystal that really has none."], "caution": "Some of these results are doubtful; see the notes after them.", "values": {"refractive_index_at_long_wavelengths": 6.0, "electronic_permittivity": 36.1, "refractive_index_at_589_nm": 3.88, "abbe_number": null, "onset_of_direct_absorption_at_1_per_μm_eV": 0.89, "onset_above_band_gap_eV": 0.0, "onset_of_direct_absorption_at_10_per_μm_eV": 0.93, "direct_absorption_at_589_nm_per_μm": 84, "efficiency_of_an_ideal_solar_cell_0.5_μm_thick_by_direct_absorption_percent": 28.9}, "structure": {"cell": {"a": 6.103}, "sites": [["V", "4a", 0, 0, 0], ["V", "8c", 0.25, 0.25, 0.25], ["Al", "4b", 0.5, 0.5, 0.5]], "relaxed_in": "r²SCAN", "starting_structure": "a calculated one from the Alexandria database"}, "ground_state": {"method": "r²SCAN", "program": "dft", "energy_above_hull_meV_per_atom": 0, "magnetic_order": "antiferromagnetic"}, "notes_on_the_results": {"notes": ["Every transition is moved up by 0.49 eV, which makes the least direct gap 0.89 eV, as in HSE06. That is also its band gap.", "The transition across r²SCAN's least direct gap, at a point near k = (0.57, 0.57, 0), is weak: its Kane energy 2|p|²/m is 0.77 eV, as a mean over polarisations. No transition at that point up to 3.0 eV higher has a mean Kane energy of 1 eV. But absorption is strong just above that gap, so the transition across the least direct gap doesn't describe the edge.", "Up to 8 eV, the mean ε₂, smoothed by 0.1 eV, has peaks of 47 at 1.7 eV, 25 at 3.0 eV and 6.8 at 6.7 eV.", "Light of 589 nm lies above the direct gap, so the index there is the real part of a complex one, which we haven't tested and which can change fast with the wavelength. The index doesn't rise from 656 nm to 486, where it is 5.01 and 3.62, so it has no Abbe number.", "Sunlight (AM1.5G) offers 52.1 mA/cm² above the band gap of 0.89 eV, of which a film 500 nm thick on a mirror, with no reflection at its front, absorbs 52.1. With only the radiative loss of a perfect absorber with that gap, a film's efficiency would be 28.9%. That is as uncertain as the absorption near the edge.", "The shift exceeds the gap that it corrects, so the strength of the absorption near the edge is uncertain. Where that absorption is strong, the index is uncertain too, even at long wavelengths. In a magnet one shift for all transitions is crude, and those within an ion's own shell, which colour many such crystals, are missing."]}, "run_times": {"this_property": ["HSE06 single point with band energies (4 atoms, 5×5×5 k-mesh, bands at 4 k-points, spin-polarised): 13 s on 16 vCPUs (Intel Xeon).", "HSE06 single point (4 atoms, 5×5×5 k-mesh, spin-polarised): 12 s on 16 vCPUs (Intel Xeon).", "r²SCAN single point with independent-particle optics (4 atoms, 9×9×9 k-mesh, 49 bands, k·p interpolation between the k-points, spin-polarised): 43 s on 4 vCPUs (Intel Xeon).", "r²SCAN single point with independent-particle optics (4 atoms, 9×9×9 k-mesh, 1 k-point for the optics, 21 empty bands, spin-polarised): 30 s on 4 vCPUs (Intel Xeon).", "Together these used 12 vCPU-minutes."]}}